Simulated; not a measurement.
{"step": "CH3CH2CH2CH2* → CH3CH2CH2CH* + H*", "face": "Ru(0001)", "about": "Part of a network of reactions for the thermal atomic layer deposition of Ru on itself. The slab was cut from the crystal at rev-vdW-DF2's lattice (a = 2.711, c = 4.276 Å), and is 6.4 Å thick, with its lowest 50% of atoms held. In rev-vdW-DF2's tests of this slab with Cl, CO and an adatom, a finer k-mesh than the energies' moved an energy of adsorption by up to 0.01 eV (0.5%), a wider cell (where the site was the same) by 0.01 eV (0.6%), and more held layers by 0.07 eV (3.3%), where the percentages are of those energies' mean size.", "method": "Plane-wave PAW DFT in our DFT code. rev-vdW-DF2 made the structures and vibrations, from starts that learned potentials proposed, and r²SCAN+rVV10, optB88-vdW and RPBE are single points on those structures. optB88-vdW is close kin to rev-vdW-DF2, so their agreement shows little, and RPBE has no dispersion, so it binds large fragments too weakly. A star marks what is adsorbed. Each fragment is alone in its cell on a clean face, where a film that grows is crowded and rough. Energies are electronic, with no zero-point energy unless they say so. The slab is Ru64, with its lowest 32 atoms held, in a cell of 1.02 nm² by 25 Å, with a dipole correction. Its k-mesh is 2×2 shifted for structures and 3×3 shifted for energies, which are extrapolated from a Gaussian smearing of 0.2 eV. Each energy had a search for lower electronic states. rev-vdW-DF2's also tested for a magnet, and the other methods have spin only where it found one. Wavenumbers are with the slab held still, so by the reduced mass the stretch of a bond to one of its atoms is too low, by up to about half where that atom is much the lighter. Reactants and products are each at their lowest found, and apart, from runs that aren't among those timed here. Atoms count as bonded within 1.22 times the sum of their covalent radii plus 0.1 Å, and hollows of different stacking aren't told apart.", "search": "The learned potential PET-MAD began 18 scans and 40 guesses with the bonds half made, and refined the lowest, which it also tried at 24 other places. DFT tried 3 of the lowest paths, and a lower one may exist. Moves between sites and conformers are taken to be faster than the step. One calculator jumped between all these structures, which is the likely cause of any warning on its trajectory's energy.", "known_errors": ["Against 15 barriers of small molecules on Ru, Rh, Ir and NiAl, derived from measurements (three are those of functionals that match molecular beams, one of them RPBE), the mean absolute error was 0.41 eV (46% of the mean size) in rev-vdW-DF2, 0.50 (55%) in r²SCAN+rVV10, 0.35 (39%) in optB88-vdW and 0.16 (18%) in RPBE. On average rev-vdW-DF2 put the 7 from the gas 0.56 eV (77%) too low, the 5 splittings on the surface 0.29 eV (31%) too low and the 3 recombinations 0.28 eV (22%) too high. In rev-vdW-DF2, 29 differences between them of over 0.2 eV (0.87 on average) were 58% off, and 86% had the right sign. So rev-vdW-DF2 missed our pass mark (0.2 eV and 25%, with differences under 50% off and 85% right in sign). RPBE met it. Trends between faces are barely tested. No measured case had a halogen, a precursor or a large ligand, or was on Mo or a silicide.", "A random 162 steps were searched again on PET-MAD alone, about three times as hard and from another seed. In rev-vdW-DF2 its top was over 0.1 eV lower (about 14% of a typical barrier) in 24, and that much higher in 11. Only 10 of the lower ones were converged saddles that lead to the products, and those were at most 0.5 eV lower.", "As a test of the program alone, VASP made r²SCAN+rVV10 single points on the same structures for 1099 steps of smaller fragments without spin. Its barriers differed from our DFT code's by a mean 0.004 eV (0.6% of their mean size), and by at most 0.03."], "outcome": "The top is a saddle that was converged on DFT's forces, with a negative curvature along its mode. DFT relaxations from its two sides gave the structures before and after it. Those could stop at 0.05 eV/Å, so either may be a shelf and no true minimum.", "top_above_the_reactants_eV": {"rev-vdW-DF2": 0.26, "r²SCAN+rVV10": 0.21, "optB88-vdW": 0.39, "RPBE": 0.34, "range": "0.18 eV, 60% of their mean size (0.18 eV without RPBE)"}, "reaction_energy_eV": {"rev-vdW-DF2": -0.42, "r²SCAN+rVV10": -0.44, "optB88-vdW": -0.35, "RPBE": -0.49, "range": "0.14 eV, 33% of their mean size (0.09 eV without RPBE)", "signs": "agree"}, "rates": {"about": "By transition-state theory, at kT/h over the highest in free energy of the top and the two sides, with no tunnelling, diffusion or count of equivalent paths. Where two fragments meet, a constant is per site, and is to be multiplied by both coverages. The adsorbate's atoms vibrate harmonically on a rigid slab, with imaginary modes and those under 50 cm⁻¹ raised to that, which understates the entropy of what is loosely bound.", "°C": [200, 300, 400], "forward": {"rev-vdW-DF2_zero_point_change_to_the_top_eV": -0.15, "rev-vdW-DF2_prefactor_over_the_top_at_300_°C_per_s": "3.3e+12", "log10_rate_constant_per_s": {"rev-vdW-DF2": [11.4, 11.6, 11.8], "r²SCAN+rVV10": [11.8, 12.0, 12.1], "optB88-vdW": [10.0, 10.5, 10.8], "RPBE": [10.5, 10.9, 11.2], "range": [1.8, 1.5, 1.3], "range_without_RPBE": [1.8, 1.5, 1.3]}}, "backward": {"rev-vdW-DF2_zero_point_change_to_the_top_eV": -0.04, "rev-vdW-DF2_prefactor_over_the_top_at_300_°C_per_s": "5.3e+12", "log10_rate_constant_per_s": {"rev-vdW-DF2": [5.9, 7.1, 8.0], "r²SCAN+rVV10": [6.2, 7.3, 8.2], "optB88-vdW": [5.3, 6.6, 7.5], "RPBE": [4.3, 5.8, 6.9], "range": [1.9, 1.5, 1.3], "range_without_RPBE": [0.9, 0.7, 0.7]}}}, "in_rev-vdW-DF2": {"apart": {"CH3CH2CH2CH2*": "C to 2 Ru; H to 1 Ru (×2)", "CH3CH2CH2CH*": "C to 3 Ru; H to 1 Ru", "H*": "H to 3 Ru"}, "along_the_path": {"before": {"eV_against_the_top_on_the_structures_mesh": -0.26, "parting_C1–H2_Å": 1.15, "bonded": "C to 3 Ru; C to 1 Ru; H to 1 Ru"}, "top": {"eV_against_the_top_on_the_structures_mesh": 0.0, "parting_C1–H2_Å": 1.55, "bonded": "C to 3 Ru; H to 1 Ru (×3); C to 1 Ru"}, "after": {"eV_against_the_top_on_the_structures_mesh": -0.61, "parting_C1–H2_Å": 3.07, "bonded": "C to 3 Ru; H to 3 Ru; H to 1 Ru (×2); C to 1 Ru"}}, "at_the_top": {"bonds_to_the_slab_Å": {"C1–Ru(s)": [2.08, 2.13, 2.21], "H2–Ru(s)": [1.68], "H3–Ru(s)": [1.93], "C4–Ru(s)": [2.38], "H5–Ru(s)": [1.85]}, "own_bonds_Å": {"C1–H3": 1.17, "C1–C4": 1.5, "C4–H5": 1.21, "C4–C7": 1.53, "C7–C10": 1.52}, "bader_charge_e": -0.32, "bader_charges_e": {"C1": -0.38, "C4": -0.01, "C7": 0.06, "C10": 0.02}, "work_function_eV": {"clean": 5.3, "with_it": 4.4}, "d_band_centre_of_the_bonded_atoms_when_clean_eV": -1.46, "largest_move_of_a_slab_atom_Å": 0.12, "wavenumbers_cm-1": "825i 48 66 123 171 233 240 307 393 458 489 589 674 793 835 882 998 1041 1054 1072 1144 1209 1249 1261 1303 1366 1401 1441 1443 1560 1785 1890 2206 2815 2919 2936 2953 2987 3017", "structure_Å": "C1 0.00 0.00 1.48; H2 -0.19 1.52 1.76; H3 -1.04 -0.39 1.86; C4 1.07 -0.46 2.44; H5 1.92 -1.10 1.87; H6 0.68 -1.24 3.12; C7 1.87 0.61 3.18; H8 1.20 1.12 3.89; H9 2.18 1.39 2.45; C10 3.10 0.04 3.88; H11 2.82 -0.73 4.61; H12 3.64 0.83 4.41; H13 3.79 -0.41 3.15; Ru(s) -1.40 -0.89 0.03; Ru(s) 1.37 -0.89 0.12; Ru(s) -0.02 1.53 0.08"}}, "run_times": ["a search for a fragment's poses with the learned potential PET-MAD (77 atoms): 203 s on 16 vCPUs (AMD EPYC).", "a search for a step's saddles with the learned potential PET-MAD (77 atoms): 682 s on 16 vCPUs (AMD EPYC).", "rev-vdW-DF2 search for a saddle and its ends in our DFT code, with the learned potential PET-MAD choosing the steps (77 atoms): 460 s on 16 vCPUs (AMD EPYC).", "rev-vdW-DF2 relaxation of a slab in our DFT code (64 atoms): 29 s on 16 vCPUs (AMD EPYC).", "rev-vdW-DF2 single point on a slab in our DFT code, with a search for lower electronic states, 3 runs (64 to 77 atoms): 18 to 319 s each on 16 vCPUs (AMD EPYC).", "r²SCAN+rVV10 single point on a slab in our DFT code, with a search for lower electronic states, 2 runs (64 to 77 atoms): 115 to 131 s each on 16 vCPUs (AMD EPYC).", "optB88-vdW single point on a slab in our DFT code, with a search for lower electronic states, 2 runs (64 to 77 atoms): 35 to 40 s each on 16 vCPUs (AMD EPYC).", "RPBE single point on a slab in our DFT code, with a search for lower electronic states, 2 runs (64 to 77 atoms): 31 to 34 s each on 16 vCPUs (AMD EPYC).", "rev-vdW-DF2 force constants of an adsorbate by finite differences in our DFT code, 3 runs (77 atoms): 328 to 374 s each on 16 vCPUs (AMD EPYC)."]}